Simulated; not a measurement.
{"formula": "Au5ZnSb", "space_group": "P4/mmm", "property": "Bader charges", "method": {"name": "r²SCAN, with Bader's analysis of the density", "program": "our DFT code", "known_error": "In our tests on over 100 crystals, our DFT code's and VASP's mean charges of an element differed by 0.01 e in the median, and by about 0.3 e at most, in perchlorates, where our DFT code's match a calculation with all the electrons."}, "notes": ["A Bader charge is not an oxidation state: in a salt it's usually smaller, and in an alloy it also counts how the atoms share the space.", "Our own script averages the atoms' charges, and gives any maximum of the density on a bond between two like atoms of a non-metal or metalloid to those atoms.", "Electrons between the atoms, as in an electride, count as an atom's unless the density has a maximum there.", "The values leave out spin–orbit coupling."], "values": {"mean_charges_e": {"Au": -0.26, "Zn": 0.72, "Sb": 0.59}, "mean_basin_volumes_Å3": {"Au": 20.1, "Zn": 11.5, "Sb": 23.0}}, "structure": {"cell": {"a": 4.035, "c": 8.278}, "sites": [["Au", "1a", 0, 0, 0], ["Au", "4i", 0, 0.5, 0.2472], ["Zn", "1c", 0.5, 0.5, 0], ["Sb", "1b", 0, 0, 0.5]], "relaxed_in": "r²SCAN", "starting_structure": "a calculated one from the Alexandria database"}, "ground_state": {"method": "r²SCAN", "program": "our DFT code", "energy_above_hull_meV_per_atom": 79, "magnetic_order": "none"}, "run_times": {"this_property": ["Our DFT code, r²SCAN single point with Bader charges (7 atoms, 648 k-points): 17 s on 4 vCPUs (AMD EPYC)."]}}